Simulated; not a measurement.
{"formula": "VPd5P", "space_group": "P4/mmm", "property": "electric field gradients and quadrupole couplings", "method": {"name": "r²SCAN", "program": "dft", "known_error": "In our tests on 74 crystals, none a known magnet or with a U, 83 quadrupole couplings lay typically 10% from the measured ones, but small ones can be far off, and in four salts with nearly degenerate d orbitals Fe's Mössbauer splittings were mostly 1.6 to 3 times too large."}, "notes": ["The gradients are for atoms at rest. Vzz is the tensor's principal value of largest size. A coupling is the size of eQVzz/h, for the isotope's tabulated quadrupole moment Q (Stone, IAEA, INDC(NDS)-0833, 2021). A site's number counts its element's sites in the structure's order.", "The gradients are those of the magnetic state, whose order, uneven filling of the orbitals or slight distortion can give a site a gradient or an asymmetry that the structure's symmetry forbids. Where it makes a site's atoms differ, the largest is given. An NQR line leaves out the hyperfine field of that order, which would split it.", "The remaining notes are on the crystal's structure and ground state.", "r²SCAN can give a metal moments that are too large, or that the real one lacks, and can choose the wrong order."], "caution": "Some of these results are doubtful; see the notes after them.", "structure": {"cell": {"a": 3.898, "c": 6.835}, "sites": [["V", "1a", 0, 0, 0], ["Pd", "1c", 0.5, 0.5, 0], ["Pd", "4i", 0, 0.5, 0.2909], ["P", "1d", 0.5, 0.5, 0.5]], "relaxed_in": "r²SCAN", "starting_structure": "a calculated one from the Alexandria database"}, "values": {"sites": {"V": {"Vzz_1e21_V_per_m2": 1.59, "asymmetry": 0.0, "Vzz_axis": "along c", "isotope": "51V", "quadrupole_coupling_size_MHz": 1.99, "highest_NQR_line_MHz": 0.427}, "Pd1": {"Vzz_1e21_V_per_m2": null}, "Pd2": {"Vzz_1e21_V_per_m2": null}, "P": {"Vzz_1e21_V_per_m2": 1.21, "asymmetry": 0.0}}}, "ground_state": {"method": "r²SCAN", "program": "dft", "energy_above_hull_meV_per_atom": 0, "magnetic_order": "ferromagnetic"}, "notes_on_the_results": {"notes": ["In 10²¹ V/m², Vzz comes out as −1.96 (asymmetry 0.00) at Pd1 and −0.79 (asymmetry 0.11) at Pd2. That isn't given as a value, since it's what is left of large parts that cancel, on which our codes have disagreed.", "By Löwdin's projections, V's d orbitals hold 3.66 electrons, and dxy + dx²−y² − (dxz + dyz)/2 − dz² is +0.14, with z along the axis of Vzz. These counts move charge from anions to cations, so they compare only between sites with like neighbours, and to about 0.03 electron. A positive imbalance makes Vzz more positive, but uneven p orbitals, which aren't counted, often outweigh it.", "At P, a coarser mesh of k-points may change the gradient by up to a quarter, or by 0.04 × 10²¹ V/m² where it is small."]}, "run_times": {"this_property": ["r²SCAN single point with electric field gradients, 2 runs (7 atoms, spin-polarised): 44 s (1,728 k-points) and 63 s (3,600 k-points) on 16 vCPUs (AMD EPYC).", "r²SCAN single point (7 atoms, 980 k-points, spin-polarised): 78 s on 4 vCPUs (AMD EPYC).", "Together these used 34 vCPU-minutes."]}}